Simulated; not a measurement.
{"material": "amorphous SiO₂/largely crystalline HfO₂ with an oxide layer of 75% Ti and 25% Ho", "family": "dipole layers between amorphous silica and largely crystalline hafnia", "design": {"dopant": "Ho", "codopant": "Ti", "share": 75}, "added_cations_1e14_per_cm2": {"Ho": 1.81, "Ti": 5.44}, "method": "Learned potentials made this structure. NEP89 quenched the two films, and PET-MAD relaxed them, and then, with every mass set to 25 u, melted the middle of the stack at 5000 K, held it at 3200 K for 4.5 ps, cooled it to 1400 K in 9 ps and then to 100 K, and relaxed it. r²SCAN in our DFT code at 500 eV (PAW, Γ point, dipole correction) then relaxed it for up to 12 steps, towards 0.12 eV/Å. Atoms tagged 0 stayed where the potentials put them, and those tagged 2 moved as one body. The undoped stacks' and crystalline oxides' values were calculated beforehand in our DFT code, with the same PAW files. A threshold shift is the vacuum step of a blank, which is the same stack with a layer of HfO₂, less this stack's. The learned potential is poor for open 4f shells, so it melted Y in place of Ho, and only the DFT relaxation tells the two apart. There Ho is trivalent, with its 4f electrons held in the core, so their levels are left out of the gap.", "check_against_measurements": "This method missed its check: for six elements, differences between mean shifts were 0.32 V off, where 0.25 was allowed and predicting no change gives 0.44. That supports a large change's direction, and not its size. The other quantities are unchecked. No measured shift was compared for Ho. Measured with Ti alone, in other stacks: about +0.25 V for 1 nm of its oxide (Maeng et al., Applied Physics Letters 96, 082905, 2010).", "limits": "There is no silicon channel, gate metal or fixed charge, and the layer was put at the interface by hand. The potentials have no explicit long-range electrostatics. PET-MAD's energies favour large dipoles more than r²SCAN's do, so it probably exaggerates differences between layers. The slab's free faces can set its gap. The melt's height is fixed by an assumed volume for each oxide, which the added thickness mostly repeats.", "note": "This is one small glass. Its step scatters from glass to glass by 0.6 to 1.2 V, depending on the layer, so only the mean of many is a prediction. A state's shares are as our DFT code divides it among the atoms, and another division would give other shares.", "caution": "Some of these results are doubtful; see the notes after them.", "zero_of_the_shifts": "The blank only adds HfO₂ to HfO₂, which should shift nothing, yet its vacuum step lies 0.26 ± 0.05 V from that of the stack with no layer, for an unknown cause. So the zero of these shifts is unsure by about that much, and those from the blank were mostly more negative than the measured ones. This layer's mean shift is negative from the blank and positive from the stack with no layer, so the calculation doesn't show which way it moves a threshold.", "threshold_shift_of_all_cells_V": {"mean": -0.212, "standard_error": 0.063, "cells": 127, "mean_from_the_stack_with_no_layer": 0.057}, "r2SCAN": {"vacuum_step_hafnia_less_silica_eV": -0.863, "slab_gap_eV": 3.25, "highest_filled_state_shares": {"Si": 0.0, "O": 0.95, "Hf": 0.02, "Ho": 0.0, "Ti": 0.03}, "lowest_empty_state_shares": {"Si": 0.0, "O": 0.2, "Hf": 0.05, "Ho": 0.0, "Ti": 0.75}, "threshold_shift_V": -1.05, "largest_force_left_eV_per_angstrom": 0.106, "dopants": {"Ho": {"effective_coordination_number": 5.1, "oxygen_bond_angstrom": 2.261, "share_of_its_oxygens_on_Si": 0.2, "share_of_its_oxygens_on_Hf": 0.6}, "Ti": {"effective_coordination_number": 4.48, "oxygen_bond_angstrom": 1.882, "share_of_its_oxygens_on_Si": 0.16, "share_of_its_oxygens_on_Hf": 0.68}}, "Si_O_Si_bridges": 44, "oxygens_on_one_Si": 8, "O_O_bonds": 0}, "structure_from_the_learned_potentials": {"cell_angstrom": [10.5, 10.5, 29.0], "elements": "Si Si O O O O Si Si O Si Si Si O O Si O O O O O Si Si Si O Si Si O O Si Si O Si O O O O O Si Si O O O O O O O O O O O Si O Si O O O Si O O O Si O O O O O O O O Si Si O O O O O O O O Hf Hf O Hf Hf O O Hf O O Hf Hf O O O Hf O O O O O O O Hf O O Hf Hf Hf Hf O O Hf Hf O O O Hf Hf O O O O O O Hf O O Hf Hf O O O O Hf O O Hf O O O Hf O Hf O O Ho O O O O O Ti O O O Ti O Ti Ho Ti Ti O O O O Ti O", "tags": "01010001011101111101010101100000111011110001101110110101101000011001101012222211222222211221121212121111111222211221222111212212121221111122111111111111111111111111111", "positions_angstrom": [[0.085, 1.847, 6.296], [0.998, 8.023, 9.255], [5.733, 1.923, 8.958], [1.453, 2.838, 11.699], [9.48, 2.924, 5.665], [9.494, 8.159, 6.236], [8.336, 3.964, 6.292], [1.249, 9.944, 11.583], [6.788, 7.422, 6.006], [2.563, 1.949, 10.887], [6.864, 1.555, 10.037], [5.04, 0.205, 11.823], [6.843, 3.628, 5.717], [3.832, 6.697, 12.098], [4.848, 7.722, 11.352], [3.869, 1.278, 11.539], [5.525, 5.021, 10.612], [10.222, 10.086, 12.0], [8.656, 5.58, 6.187], [9.004, 8.186, 13.54], [0.212, 9.227, 6.587], [0.029, 3.716, 11.465], [4.4, 2.756, 8.564], [0.029, 5.162, 12.131], [8.275, 7.118, 6.668], [8.766, 7.15, 9.76], [1.357, 8.503, 10.8], [4.267, 8.167, 5.225], [3.259, 9.254, 5.975], [3.869, 7.798, 8.343], [1.657, 8.867, 5.864], [5.261, 3.991, 5.978], [0.075, 0.584, 18.337], [8.093, 5.839, 10.396], [2.09, 9.728, 12.945], [4.216, 2.88, 5.353], [6.333, 7.189, 11.77], [7.109, 0.719, 13.7], [6.803, 5.675, 11.361], [3.384, 3.038, 9.863], [1.594, 2.156, 5.747], [10.28, 0.24, 6.1], [2.362, 7.375, 8.771], [4.716, 7.834, 9.721], [1.702, 0.603, 10.523], [8.092, 7.309, 8.288], [8.346, 1.538, 9.37], [4.526, 9.193, 11.895], [6.916, 2.65, 11.216], [3.715, 9.208, 7.545], [7.778, 3.198, 12.469], [8.656, 8.399, 10.812], [5.203, 6.975, 5.904], [7.328, 4.754, 12.618], [8.313, 3.641, 7.872], [7.869, 10.362, 12.568], [8.9, 9.174, 12.248], [0.012, 2.103, 7.898], [10.345, 6.918, 9.447], [4.516, 6.73, 7.344], [3.172, 1.799, 6.024], [5.078, 5.465, 5.278], [3.427, 1.845, 7.635], [2.231, 5.352, 10.805], [10.084, 3.589, 9.903], [3.462, 0.288, 5.468], [4.916, 3.97, 7.59], [5.558, 0.627, 13.277], [6.192, 0.218, 10.664], [9.313, 2.744, 8.766], [2.511, 10.312, 14.451], [0.502, 9.185, 8.206], [8.096, 7.92, 18.156], [4.285, 4.332, 21.962], [1.808, 2.577, 23.72], [4.617, 6.082, 23.774], [9.867, 2.575, 23.775], [1.808, 6.08, 23.721], [1.575, 5.214, 14.505], [9.518, 6.415, 18.195], [3.174, 9.579, 22.247], [7.057, 9.581, 23.719], [5.762, 7.828, 23.349], [0.511, 4.324, 23.35], [4.285, 0.83, 21.963], [1.757, 7.83, 21.762], [0.51, 7.826, 23.349], [5.582, 7.175, 17.971], [9.21, 9.275, 16.434], [0.513, 0.825, 23.35], [8.425, 9.578, 22.247], [5.473, 9.862, 17.169], [2.436, 9.639, 20.012], [9.537, 0.826, 21.962], [4.149, 2.844, 17.627], [7.007, 7.826, 21.762], [6.521, 7.925, 15.313], [1.808, 9.577, 23.72], [2.502, 1.487, 17.676], [7.059, 6.081, 23.722], [2.965, 6.014, 20.178], [2.982, 4.665, 18.053], [7.009, 4.516, 19.631], [5.469, 1.662, 18.67], [5.337, 2.318, 16.16], [1.808, 7.719, 19.568], [1.555, 4.236, 19.549], [3.174, 6.081, 22.248], [5.76, 0.828, 23.35], [4.616, 9.578, 23.774], [7.055, 2.577, 23.719], [6.502, 0.887, 16.716], [0.782, 1.478, 16.431], [9.868, 6.076, 23.772], [1.757, 4.328, 21.764], [3.186, 3.696, 15.839], [8.424, 2.575, 22.248], [8.424, 6.076, 22.247], [4.614, 2.582, 23.775], [8.21, 9.563, 20.091], [2.969, 2.626, 20.04], [3.603, 9.333, 15.08], [9.535, 4.324, 21.963], [8.578, 4.437, 18.176], [3.174, 2.581, 22.247], [7.007, 0.828, 21.763], [0.583, 3.446, 17.733], [5.759, 4.33, 23.351], [9.365, 2.482, 18.543], [7.005, 4.33, 21.764], [5.618, 6.084, 20.165], [1.757, 0.831, 21.762], [9.536, 7.827, 21.96], [6.696, 7.826, 19.648], [3.703, 6.525, 15.754], [0.453, 5.927, 19.6], [6.623, 0.529, 19.799], [7.39, 0.106, 15.129], [4.286, 7.83, 21.961], [9.867, 9.576, 23.774], [1.749, 1.012, 19.584], [0.666, 5.922, 16.923], [4.793, 8.208, 16.279], [5.563, 9.424, 19.966], [7.451, 2.316, 13.777], [1.583, 6.479, 12.569], [0.07, 8.283, 18.666], [1.176, 10.382, 15.372], [0.796, 2.774, 14.865], [8.198, 6.156, 20.036], [0.33, 2.565, 20.018], [8.306, 7.998, 15.33], [7.891, 2.637, 20.066], [9.352, 2.925, 12.267], [8.841, 6.39, 16.017], [3.793, 4.842, 11.33], [2.944, 1.391, 14.24], [2.539, 3.186, 14.239], [10.015, 4.363, 15.762], [4.351, 6.005, 18.76], [2.389, 5.485, 16.208], [7.964, 0.717, 18.195], [3.11, 7.448, 18.12], [5.44, 4.353, 18.371], [9.33, 2.22, 16.5], [9.214, 9.516, 18.197], [3.586, 3.951, 12.867]]}, "structure_after_r2SCAN": {"cell_angstrom": [10.5, 10.5, 29.0], "elements": "Si Si O O O O Si Si O Si Si Si O O Si O O O O O Si Si Si O Si Si O O Si Si O Si O O O O O Si Si O O O O O O O O O O O Si O Si O O O Si O O O Si O O O O O O O O Si Si O O O O O O O O Hf Hf O Hf Hf O O Hf O O Hf Hf O O O Hf O O O O O O O Hf O O Hf Hf Hf Hf O O Hf Hf O O O Hf Hf O O O O O O Hf O O Hf Hf O O O O Hf O O Hf O O O Hf O Hf O O Ho O O O O O Ti O O O Ti O Ti Ho Ti Ti O O O O Ti O", "tags": "01010001011101111101010101100000111011110001101110110101101000011001101012222211222222211221121212121111111222211221222111212212121221111122111111111111111111111111111", "positions_angstrom": [[0.085, 1.847, 6.296], [1.01, 8.04, 9.264], [5.733, 1.923, 8.958], [1.447, 2.822, 11.64], [9.48, 2.924, 5.665], [9.494, 8.159, 6.236], [8.336, 3.964, 6.292], [1.292, 10.037, 11.509], [6.788, 7.422, 6.006], [2.602, 1.98, 10.857], [6.872, 1.574, 10.033], [5.05, 0.238, 11.814], [6.843, 3.628, 5.717], [3.766, 6.755, 11.988], [4.832, 7.772, 11.323], [3.914, 1.36, 11.545], [5.523, 5.086, 10.567], [10.244, 10.217, 11.814], [8.656, 5.58, 6.187], [9.16, 8.326, 13.471], [0.212, 9.227, 6.587], [0.03, 3.704, 11.45], [4.4, 2.756, 8.564], [0.061, 5.132, 12.151], [8.275, 7.118, 6.668], [8.765, 7.189, 9.761], [1.393, 8.55, 10.801], [4.267, 8.167, 5.225], [3.259, 9.254, 5.975], [3.869, 7.798, 8.343], [1.657, 8.867, 5.864], [5.261, 3.991, 5.978], [0.183, 0.895, 18.255], [8.096, 5.89, 10.419], [2.087, 9.971, 12.899], [4.216, 2.88, 5.353], [6.3, 7.229, 11.783], [7.139, 0.772, 13.671], [6.784, 5.724, 11.351], [3.395, 3.087, 9.844], [1.594, 2.156, 5.747], [10.28, 0.24, 6.1], [2.362, 7.375, 8.771], [4.744, 7.876, 9.692], [1.812, 0.625, 10.402], [8.092, 7.309, 8.288], [8.354, 1.538, 9.367], [4.486, 9.241, 11.857], [6.912, 2.702, 11.178], [3.715, 9.208, 7.545], [7.77, 3.247, 12.438], [8.643, 8.463, 10.778], [5.203, 6.975, 5.904], [7.312, 4.797, 12.598], [8.313, 3.641, 7.872], [7.924, 10.447, 12.54], [8.962, 9.284, 12.17], [0.012, 2.103, 7.898], [10.351, 6.95, 9.488], [4.516, 6.73, 7.344], [3.172, 1.799, 6.024], [5.078, 5.465, 5.278], [3.427, 1.845, 7.635], [2.166, 5.393, 10.702], [10.074, 3.614, 9.889], [3.462, 0.288, 5.468], [4.916, 3.97, 7.59], [5.588, 0.61, 13.272], [6.211, 0.237, 10.669], [9.313, 2.744, 8.766], [2.559, 10.51, 14.401], [0.502, 9.185, 8.206], [8.198, 8.231, 18.053], [4.392, 4.666, 21.87], [1.916, 2.911, 23.628], [4.725, 6.416, 23.682], [9.974, 2.909, 23.682], [1.916, 6.414, 23.629], [1.648, 5.47, 14.469], [9.642, 6.736, 18.118], [3.282, 9.913, 22.155], [7.164, 9.915, 23.626], [5.87, 8.162, 23.256], [0.618, 4.658, 23.258], [4.392, 1.164, 21.871], [1.864, 8.164, 21.669], [0.617, 8.16, 23.256], [5.692, 7.5, 17.89], [9.357, 9.535, 16.341], [0.62, 1.159, 23.258], [8.533, 9.912, 22.155], [5.493, 10.147, 17.047], [2.537, 9.96, 19.92], [9.644, 1.161, 21.87], [4.254, 3.14, 17.57], [7.115, 8.16, 21.669], [6.643, 8.132, 15.226], [1.916, 9.911, 23.628], [2.611, 1.77, 17.593], [7.166, 6.415, 23.629], [3.082, 6.338, 20.087], [3.094, 4.972, 17.985], [7.131, 4.845, 19.541], [5.57, 1.943, 18.578], [5.411, 2.601, 16.086], [1.918, 8.043, 19.474], [1.665, 4.557, 19.468], [3.281, 6.416, 22.155], [5.867, 1.162, 23.257], [4.724, 9.912, 23.682], [7.162, 2.911, 23.627], [6.556, 1.154, 16.633], [0.89, 1.738, 16.36], [9.975, 6.41, 23.68], [1.864, 4.663, 21.672], [3.246, 3.951, 15.798], [8.531, 2.909, 22.156], [8.532, 6.41, 22.155], [4.722, 2.916, 23.683], [8.332, 9.887, 19.993], [3.079, 2.952, 19.935], [3.654, 9.499, 14.966], [9.642, 4.658, 21.871], [8.709, 4.755, 18.1], [3.282, 2.915, 22.155], [7.114, 1.162, 21.671], [0.712, 3.736, 17.625], [5.867, 4.664, 23.258], [9.473, 2.79, 18.449], [7.112, 4.664, 21.672], [5.737, 6.41, 20.076], [1.865, 1.165, 21.67], [9.643, 8.161, 21.868], [6.803, 8.155, 19.558], [3.896, 6.71, 15.718], [0.574, 6.248, 19.519], [6.762, 0.862, 19.714], [7.457, 0.226, 15.116], [4.393, 8.164, 21.868], [9.974, 9.91, 23.682], [1.859, 1.326, 19.49], [0.797, 6.218, 16.878], [4.914, 8.458, 16.173], [5.696, 9.762, 19.86], [7.412, 2.377, 13.737], [1.566, 6.513, 12.49], [0.182, 8.603, 18.585], [1.253, 10.598, 15.355], [0.862, 3.018, 14.766], [8.314, 6.489, 19.946], [0.431, 2.891, 19.925], [8.429, 8.249, 15.264], [7.987, 2.95, 19.961], [9.336, 2.931, 12.237], [8.992, 6.666, 15.958], [3.745, 4.908, 11.196], [3.023, 1.589, 14.244], [2.609, 3.382, 14.219], [10.156, 4.642, 15.734], [4.461, 6.316, 18.671], [2.507, 5.759, 16.159], [8.064, 1.009, 18.071], [3.205, 7.748, 18.025], [5.554, 4.658, 18.301], [9.446, 2.539, 16.416], [9.319, 9.82, 18.092], [3.536, 4.108, 12.77]]}, "notes_on_the_results": {"known_limit": "Where our DFT code holds a lanthanide's 4f shell in the core, it uses pslibrary's PAW files with an added f projector. That projector was set by agreement with VASP, so a repeat in VASP isn't wholly independent. "}, "run_times": ["melt and quench of 2 cells with the learned potential PET-MAD, 64 runs (167 atoms): 1,998 to 6,622 s each on 4 vCPUs (AMD EPYC, Intel Xeon).", "r²SCAN relaxation in our DFT code, 128 runs (167 atoms): 124 to 1,223 s each on 16 vCPUs (AMD EPYC, Intel Xeon).", "HSE06 single point in our DFT code, 4 runs (167 atoms): 518 to 1,206 s each on 16 vCPUs (AMD EPYC, Intel Xeon)."]}